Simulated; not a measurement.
{"formula": "Na8Ti5O14", "space_group": "P-1", "property": "spin–orbit splittings at the band edges", "method": {"name": "r²SCAN with spin–orbit coupling", "program": "dft", "known_error": "In our tests on 11 semiconductors with no atom heavier than tellurium, r²SCAN's split-off energies were typically 5% under the measured ones (in Carrier and Wei, arXiv:cond-mat/0403409), while its gaps are usually too narrow, and its spin splittings have had only one test against measurement (Sakano et al., arXiv:1205.3005)."}, "notes": ["The bands, and so the gap, were made self-consistent with spin–orbit coupling, with no atom moved.", "The crystal has an inversion, which with time reversal keeps every level twofold, so no band's spins are split.", "Coordinates of k are in the reciprocal axes of the conventional cell.", "The remaining notes are on the crystal's structure and ground state.", "In a wide-gap oxide of Ti, V, Nb, Ta, Mo or W, the gap in r²SCAN is typically 0 to 15% below the measured edge of absorption, by our tests."], "values": {"r²SCAN_gap_without_the_coupling_eV": 4.09, "r²SCAN_gap_with_the_coupling_eV": 4.08, "valence_top_at": "zone-boundary point k = (0, 0, 0.5)", "conduction_bottom_at": "Γ", "valence_spin_splitting_meV": 0, "valence_spin_splitting_coefficient_α_eV_Å": 0, "conduction_spin_splitting_meV": 0, "conduction_spin_splitting_coefficient_α_eV_Å": 0}, "structure": {"cell": {"a": 8.335, "b": 8.52, "c": 10.51, "alpha": 104.15, "beta": 102.15, "gamma": 112.53}, "sites": [["Na", "1a", 0, 0, 0], ["Na", "1h", 0.5, 0.5, 0.5], ["Na", "2i", 0.0524, 0.8229, 0.4857], ["Na", "2i", 0.0653, 0.6283, 0.9351], ["Na", "2i", 0.125, 0.4872, 0.3903], ["Na", "2i", 0.1913, 0.1228, 0.3307], ["Na", "2i", 0.209, 0.918, 0.795], ["Na", "2i", 0.3163, 0.8335, 0.3231], ["Na", "2i", 0.3873, 0.0221, 0.1159], ["Ti", "2i", 0.1216, 0.2744, 0.8452], ["Ti", "2i", 0.2838, 0.5741, 0.7092], ["Ti", "2i", 0.3117, 0.387, 0.1742], ["Ti", "2i", 0.3534, 0.2226, 0.6497], ["Ti", "2i", 0.4651, 0.6776, 0.0309], ["O", "2i", 0.0616, 0.41, 0.7424], ["O", "2i", 0.0936, 0.2585, 0.1888], ["O", "2i", 0.0967, 0.8539, 0.1423], ["O", "2i", 0.1235, 0.1021, 0.6901], ["O", "2i", 0.1783, 0.6724, 0.6155], ["O", "2i", 0.228, 0.4906, 0.0304], ["O", "2i", 0.2527, 0.3606, 0.5631], ["O", "2i", 0.286, 0.206, 0.9841], ["O", "2i", 0.3191, 0.0491, 0.5039], ["O", "2i", 0.3529, 0.7595, 0.9085], ["O", "2i", 0.3938, 0.6022, 0.3256], ["O", "2i", 0.4179, 0.4524, 0.8555], ["O", "2i", 0.4566, 0.3, 0.273], ["O", "2i", 0.4805, 0.1521, 0.8022]], "relaxed_in": "r²SCAN", "starting_structure": "a calculated one from the Materials Project"}, "ground_state": {"method": "r²SCAN", "program": "dft", "energy_above_hull_meV_per_atom": 0, "magnetic_order": "none"}, "notes_on_the_results": {"notes": ["Without the coupling, neither edge is a threefold level that lies clear of the other bands, so no split-off energy is given."]}, "run_times": {"this_property": ["r²SCAN+SOC single point with band energies (54 atoms, 18 k-points, with a search for the band edges over many further k-points): 62 s on 16 vCPUs (AMD EPYC)."]}}